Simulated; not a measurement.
{"formula": "CsAlO2", "space_group": "Fd-3m", "property": "electric field gradients and quadrupole couplings", "method": {"name": "r²SCAN", "program": "dft", "known_error": "In our tests on 74 crystals, 83 quadrupole couplings of various elements lay typically 10% from the measured ones, and within 25% four times in five, though small ones can be far off."}, "notes": ["The gradients are for atoms at rest. Vzz is the tensor's principal value of largest size. A coupling is the size of eQVzz/h, for the isotope's tabulated quadrupole moment Q (Stone, IAEA, INDC(NDS)-0833, 2021).", "The remaining notes are on the crystal's structure and ground state.", "The gap in r²SCAN is typically 20 to 30% too narrow, by our tests."], "values": {"sites": {"Cs": {"Vzz_1e21_V_per_m2": 0.0}, "Al": {"Vzz_1e21_V_per_m2": 0.0}, "O": {"Vzz_1e21_V_per_m2": 3.53, "asymmetry": 0.0, "Vzz_axis": "along ⟨111⟩ (towards a neighbouring Al)", "isotope": "17O", "quadrupole_coupling_size_MHz": 2.19, "highest_NQR_line_MHz": 0.656}}}, "structure": {"origin_choice": 2, "cell": {"a": 8.126}, "sites": [["Cs", "8a", 0.125, 0.125, 0.125], ["Al", "8b", 0.375, 0.375, 0.375], ["O", "16d", 0.5, 0.5, 0.5]], "relaxed_in": "r²SCAN", "starting_structure": "a measured one from the Crystallography Open Database"}, "ground_state": {"method": "r²SCAN", "program": "dft", "energy_above_hull_meV_per_atom": 0, "magnetic_order": "none"}, "notes_on_the_results": {"notes": ["Among the atoms of O, Vzz lies along 4 different directions.", "By Löwdin's projections, O's p orbital along the axis of Vzz holds 1.67 electrons, and the two across it 1.75 each on average. These counts move charge from anions to cations, so they compare only between sites with like neighbours, and to about 0.03 electron. In our tests an imbalance of under 0.2 electron followed the gradient poorly."]}, "run_times": {"this_property": ["r²SCAN single point with electric field gradients (8 atoms, 7×7×7 k-mesh): 5 s on 4 vCPUs (AMD EPYC).", "r²SCAN single point (8 atoms, 7×7×7 k-mesh): 4 s on 4 vCPUs (AMD EPYC).", "Together these used 36 vCPU-seconds."]}}